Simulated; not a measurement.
{"formula": "Zn2TeSe", "space_group": "Cm", "property": "vacancy", "of": {"defect": "Se vacancy", "site": ["Se", "2a", 0.1819, 0, 0.0543], "charge": 0}, "method": {"name": "r²SCAN+rVV10 supercell, relaxed in a fixed cell", "program": "dft", "known_error": "In 25 pure metals the vacancy's energy was 0.3 eV from the measured one on average and up to 1.1 eV off, and five vacancies other than O's in compounds with a gap were 0.2 to 1.1 eV too low; no alloy or metallic compound was checked, and of magnetic compounds only two oxides, whose O vacancies were 0.3 and 0.9 eV too high."}, "notes": ["It is in a supercell of 64 atoms that repeats every 11.0 Å.", "In the compound the chemical potential of Se is at most its element's, and wherever it is lower, the vacancy costs less by as much.", "Only the neutral defect was calculated, though in a crystal with a gap a charged one may cost less.", "An element's sites are numbered in the order in which the structure lists them.", "The values leave out spin–orbit coupling.", "The remaining notes are on the crystal's structure and ground state.", "The gap in r²SCAN+rVV10 is typically 20 to 30% too narrow, by our tests.", "With spin–orbit coupling a gap in r²SCAN+rVV10 is usually too narrow, so it needn't be nearer the real one than the gap without."], "values": {"formation_energy_with_its_atom_put_in_its_element_eV": 3.83, "the_same_with_no_atom_moved_eV": 4.61, "element_as": "trigonal Se (space group P3_121)", "change_of_net_moment_muB": 0.0}, "structure": {"cell": {"a": 13.736, "b": 4.154, "c": 7.17, "beta": 100.22}, "sites": [["Zn", "2a", 0, 0, 0], ["Zn", "2a", 0.2363, 0, 0.7482], ["Zn", "2a", 0.4827, 0, 0.4668], ["Zn", "2a", 0.7463, 0, 0.2215], ["Te", "2a", 0.4301, 0, 0.8009], ["Te", "2a", 0.6761, 0, 0.54], ["Se", "2a", 0.1819, 0, 0.0543], ["Se", "2a", 0.9276, 0, 0.2906]], "relaxed_in": "r²SCAN+rVV10", "starting_structure": "a calculated one from the Alexandria database"}, "ground_state": {"method": "r²SCAN+rVV10", "program": "dft", "energy_above_hull_meV_per_atom": 18, "magnetic_order": "none"}, "notes_on_the_results": {"notes": ["Of the sites that DFT relaxed, the cheapest is Se1.", "Relaxing moves the nearest atoms: 4 Zn by between 0.72 Å inwards and 0.44 Å outwards. The only distance that shortens by 0.4 Å or more, to under 3.6 Å, is Zn–Zn, from 3.98 to 2.52 Å.", "The crystal's gap in r²SCAN+rVV10 is 1.59 eV, and the vacancy leaves no level deep in it, and no free electrons or holes. Its filled levels lie in the valence band or near it, so any electrons that it frees lie that low, which doesn't rule out a deep donor.", "A learned potential (PET-OMat) gave DFT its first guesses. It also pushed the atoms around this vacancy to look for other minima, and the lowest that it reached in that way led DFT to the same energy as another starting structure. From the undistorted crystal, DFT reached the same energy. Also relaxed: Se2, 0.07 eV higher (its largest move is Zn's 1.08 Å and its shortest new contact is Zn–Zn at 2.50 Å)."]}, "run_times": {"this_property": ["The learned potential PET-OMat, relaxations of a supercell with a vacancy (63 atoms, 2 defect positions): 49 s on 16 vCPUs (AMD EPYC).", "r²SCAN+rVV10 relaxation in a fixed cell, 7 runs (4 k-points): from 28 s (63 atoms, 6 steps) to 68 s (63 atoms, 12 steps) on 16 vCPUs (AMD EPYC), summing to 5.0 min.", "r²SCAN+rVV10 single point, 16 runs (63 atoms): from 15 s (4 k-points) to 40 s (4 k-points, spin-polarised) on 16 vCPUs (AMD EPYC), summing to 8.3 min.", "r²SCAN+rVV10 single point, 2 runs (8 atoms): 11 s (32 k-points) and 21 s (96 k-points) on 4 vCPUs (AMD EPYC).", "Together these used 3.8 vCPU-hours.", "Its runs, timed or not, include those on the perfect crystal, but not any shared ones behind its element's energy."]}}